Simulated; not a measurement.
{"series": "on hydroxylated anatase TiO₂(001), with 4.7 terminal OH per nm²: Ti(C₅Me₅)(OMe)₃ binds at O–H and loses L as HL", "what_changes": "which ligand L reacts", "about": "These values are gathered from the members' own records, and the series may have further members that aren't given here. A pair of members is compared in the methods that have both. The methods disagree on it if two put it in opposite orders, each by more than any stated margin, and it's otherwise too close to tell if one is within that margin. Signs are counted likewise. A percentage is null where the mean size is within the margin. Agreement between methods doesn't show that they're right.", "quantities": [{"quantity": "the barrier from the lowest earlier minimum on the surface to the saddle, in eV", "methods_and_checks": ["Plane-wave PAW DFT on slabs in the DFT code, with no zero-point terms. A learned potential proposed the structures, r²SCAN+rVV10 converged them, and any other method is a single point on those. This sort of step missed our check against measurements. Against 4 measured apparent activation energies, of silanes with silica's OH and of water with Al–CH₃, with zero-point terms added, r²SCAN+rVV10 was off by 0.27 eV on average (31% of their mean size), and too low in 2. On the same structures the error was 0.26 eV (30%) in HSE06-D3(BJ), 0.28 eV (33%) in rev-vdW-DF2, 0.48 eV (56%) in RPBE. Of 5 differences over 0.3 eV between those cases, r²SCAN+rVV10 had the right sign in 3, and was off by 0.45 eV (55%) on average. One reference was measured in supercritical CO₂, and one is our slope through two measured rates. No barrier of a metal precursor, or on a nitride, was checked. As a rough test of energies, one molecule's ligand exchanges in r²SCAN+rVV10 released this share of a whole cycle's measured heat, which includes the film's condensation: 72% for Al₂O₃. RPBE has no dispersion term, so can put a state that dispersion binds, as it does a large adsorbed molecule, far too high. The methods' agreement is therefore also counted without it."], "members": [{"member": "C₅Me₅", "note": "Its own record lists a doubt.", "r²SCAN+rVV10": 1.39, "HSE06-D3(BJ)": 1.63, "rev-vdW-DF2": 1.4, "RPBE": 1.98, "ωB97M-V": 1.66}, {"member": "OMe", "note": "Its own record lists a doubt.", "r²SCAN+rVV10": 0.36, "HSE06-D3(BJ)": 0.54, "rev-vdW-DF2": 0.51, "RPBE": 1.04}], "agreement": {"margin": 0.03, "all methods but RPBE": {"on_each_member's_sign": {"agree": 2, "disagree": 0}, "on_each_pair's_order": {"agree": 1, "disagree": 0}}, "all methods": {"on_each_member's_sign": {"agree": 2, "disagree": 0}, "on_each_pair's_order": {"agree": 1, "disagree": 0}}, "HSE06-D3(BJ) against r²SCAN+rVV10": {"on_each_member's_sign": {"agree": 2, "disagree": 0}, "on_each_pair's_order": {"agree": 1, "disagree": 0}, "mean_difference": 0.21, "mean_absolute_difference_as_percent_of_the_mean_size": 24.0, "mean_absolute_difference_in_changes_between_members_as_percent_of_their_mean_size": 5.8}, "rev-vdW-DF2 against r²SCAN+rVV10": {"on_each_member's_sign": {"agree": 2, "disagree": 0}, "on_each_pair's_order": {"agree": 1, "disagree": 0}, "mean_difference": 0.08, "mean_absolute_difference_as_percent_of_the_mean_size": 9.1, "mean_absolute_difference_in_changes_between_members_as_percent_of_their_mean_size": 13.6}, "RPBE against r²SCAN+rVV10": {"on_each_member's_sign": {"agree": 2, "disagree": 0}, "on_each_pair's_order": {"agree": 1, "disagree": 0}, "mean_difference": 0.635, "mean_absolute_difference_as_percent_of_the_mean_size": 72.6, "mean_absolute_difference_in_changes_between_members_as_percent_of_their_mean_size": 8.7}}}, {"quantity": "the largest rise on the whole way from the reactants to the products, any desorption included, in eV", "methods_and_checks": ["Plane-wave PAW DFT on slabs in the DFT code, with no zero-point terms. A learned potential proposed the structures, r²SCAN+rVV10 converged them, and any other method is a single point on those. This sort of step missed our check against measurements. Against 4 measured apparent activation energies, of silanes with silica's OH and of water with Al–CH₃, with zero-point terms added, r²SCAN+rVV10 was off by 0.27 eV on average (31% of their mean size), and too low in 2. On the same structures the error was 0.26 eV (30%) in HSE06-D3(BJ), 0.28 eV (33%) in rev-vdW-DF2, 0.48 eV (56%) in RPBE. Of 5 differences over 0.3 eV between those cases, r²SCAN+rVV10 had the right sign in 3, and was off by 0.45 eV (55%) on average. One reference was measured in supercritical CO₂, and one is our slope through two measured rates. No barrier of a metal precursor, or on a nitride, was checked. As a rough test of energies, one molecule's ligand exchanges in r²SCAN+rVV10 released this share of a whole cycle's measured heat, which includes the film's condensation: 72% for Al₂O₃. RPBE has no dispersion term, so can put a state that dispersion binds, as it does a large adsorbed molecule, far too high. The methods' agreement is therefore also counted without it."], "members": [{"member": "C₅Me₅", "note": "Its own record lists a doubt.", "r²SCAN+rVV10": 1.39, "HSE06-D3(BJ)": 1.63, "rev-vdW-DF2": 1.4, "RPBE": 2.07, "ωB97M-V": 1.66}, {"member": "OMe", "note": "Its own record lists a doubt.", "r²SCAN+rVV10": 0.85, "HSE06-D3(BJ)": 0.83, "rev-vdW-DF2": 0.85, "RPBE": 1.07}], "agreement": {"margin": 0.03, "all methods but RPBE": {"on_each_member's_sign": {"agree": 2, "disagree": 0}, "on_each_pair's_order": {"agree": 1, "disagree": 0}}, "all methods": {"on_each_member's_sign": {"agree": 2, "disagree": 0}, "on_each_pair's_order": {"agree": 1, "disagree": 0}}, "HSE06-D3(BJ) against r²SCAN+rVV10": {"on_each_member's_sign": {"agree": 2, "disagree": 0}, "on_each_pair's_order": {"agree": 1, "disagree": 0}, "mean_difference": 0.11, "mean_absolute_difference_as_percent_of_the_mean_size": 11.6, "mean_absolute_difference_in_changes_between_members_as_percent_of_their_mean_size": 48.1}, "rev-vdW-DF2 against r²SCAN+rVV10": {"on_each_member's_sign": {"agree": 2, "disagree": 0}, "on_each_pair's_order": {"agree": 1, "disagree": 0}, "mean_difference": 0.005, "mean_absolute_difference_as_percent_of_the_mean_size": 0.4, "mean_absolute_difference_in_changes_between_members_as_percent_of_their_mean_size": 1.9}, "RPBE against r²SCAN+rVV10": {"on_each_member's_sign": {"agree": 2, "disagree": 0}, "on_each_pair's_order": {"agree": 1, "disagree": 0}, "mean_difference": 0.45, "mean_absolute_difference_as_percent_of_the_mean_size": 40.2, "mean_absolute_difference_in_changes_between_members_as_percent_of_their_mean_size": 85.2}}}, {"quantity": "the saddle's energy from the gas, in eV", "methods_and_checks": ["Plane-wave PAW DFT on slabs in the DFT code, with no zero-point terms. A learned potential proposed the structures, r²SCAN+rVV10 converged them, and any other method is a single point on those. This sort of step missed our check against measurements. Against 4 measured apparent activation energies, of silanes with silica's OH and of water with Al–CH₃, with zero-point terms added, r²SCAN+rVV10 was off by 0.27 eV on average (31% of their mean size), and too low in 2. On the same structures the error was 0.26 eV (30%) in HSE06-D3(BJ), 0.28 eV (33%) in rev-vdW-DF2, 0.48 eV (56%) in RPBE. Of 5 differences over 0.3 eV between those cases, r²SCAN+rVV10 had the right sign in 3, and was off by 0.45 eV (55%) on average. One reference was measured in supercritical CO₂, and one is our slope through two measured rates. No barrier of a metal precursor, or on a nitride, was checked. As a rough test of energies, one molecule's ligand exchanges in r²SCAN+rVV10 released this share of a whole cycle's measured heat, which includes the film's condensation: 72% for Al₂O₃. RPBE has no dispersion term, so can put a state that dispersion binds, as it does a large adsorbed molecule, far too high. The methods' agreement is therefore also counted without it."], "members": [{"member": "C₅Me₅", "note": "Its own record lists a doubt.", "r²SCAN+rVV10": 0.0, "HSE06-D3(BJ)": 0.13, "rev-vdW-DF2": 0.19, "RPBE": 2.07, "ωB97M-V": 0.32}, {"member": "OMe", "note": "Its own record lists a doubt.", "r²SCAN+rVV10": -1.02, "HSE06-D3(BJ)": -1.0, "rev-vdW-DF2": -0.72, "RPBE": 1.02}], "agreement": {"margin": 0.03, "all methods but RPBE": {"on_each_member's_sign": {"agree": 1, "disagree": 0, "too_close_to_tell": 1}, "on_each_pair's_order": {"agree": 1, "disagree": 0}}, "all methods": {"on_each_member's_sign": {"agree": 0, "disagree": 1, "too_close_to_tell": 1}, "on_each_pair's_order": {"agree": 1, "disagree": 0}}, "HSE06-D3(BJ) against r²SCAN+rVV10": {"on_each_member's_sign": {"agree": 1, "disagree": 0, "too_close_to_tell": 1}, "on_each_pair's_order": {"agree": 1, "disagree": 0}, "mean_difference": 0.075, "mean_absolute_difference_as_percent_of_the_mean_size": 14.7, "mean_absolute_difference_in_changes_between_members_as_percent_of_their_mean_size": 10.8}, "rev-vdW-DF2 against r²SCAN+rVV10": {"on_each_member's_sign": {"agree": 1, "disagree": 0, "too_close_to_tell": 1}, "on_each_pair's_order": {"agree": 1, "disagree": 0}, "mean_difference": 0.245, "mean_absolute_difference_as_percent_of_the_mean_size": 48.0, "mean_absolute_difference_in_changes_between_members_as_percent_of_their_mean_size": 10.8}, "RPBE against r²SCAN+rVV10": {"on_each_member's_sign": {"agree": 0, "disagree": 1, "too_close_to_tell": 1}, "on_each_pair's_order": {"agree": 1, "disagree": 0}, "mean_difference": 2.05, "mean_absolute_difference_as_percent_of_the_mean_size": 402.9, "mean_absolute_difference_in_changes_between_members_as_percent_of_their_mean_size": 2.9}}}, {"quantity": "the adsorption energy, in eV", "methods_and_checks": ["Plane-wave PAW DFT on slabs in the DFT code, with no zero-point terms. A learned potential proposed the structures, r²SCAN+rVV10 converged them, and any other method is a single point on those. This sort of step missed our check against measurements. Against 4 measured apparent activation energies, of silanes with silica's OH and of water with Al–CH₃, with zero-point terms added, r²SCAN+rVV10 was off by 0.27 eV on average (31% of their mean size), and too low in 2. On the same structures the error was 0.26 eV (30%) in HSE06-D3(BJ), 0.28 eV (33%) in rev-vdW-DF2, 0.48 eV (56%) in RPBE. Of 5 differences over 0.3 eV between those cases, r²SCAN+rVV10 had the right sign in 3, and was off by 0.45 eV (55%) on average. One reference was measured in supercritical CO₂, and one is our slope through two measured rates. No barrier of a metal precursor, or on a nitride, was checked. As a rough test of energies, one molecule's ligand exchanges in r²SCAN+rVV10 released this share of a whole cycle's measured heat, which includes the film's condensation: 72% for Al₂O₃. RPBE has no dispersion term, so can put a state that dispersion binds, as it does a large adsorbed molecule, far too high. The methods' agreement is therefore also counted without it."], "members": [{"member": "C₅Me₅", "note": "Its own record lists a doubt.", "r²SCAN+rVV10": -1.39, "HSE06-D3(BJ)": -1.5, "rev-vdW-DF2": -1.21, "RPBE": 0.09, "ωB97M-V": -1.35}, {"member": "OMe", "note": "Its own record lists a doubt.", "r²SCAN+rVV10": -1.38, "HSE06-D3(BJ)": -1.54, "rev-vdW-DF2": -1.22, "RPBE": -0.02}], "agreement": {"margin": 0.03, "all methods but RPBE": {"on_each_member's_sign": {"agree": 2, "disagree": 0}, "on_each_pair's_order": {"agree": 0, "disagree": 0, "too_close_to_tell": 1}}, "all methods": {"on_each_member's_sign": {"agree": 0, "disagree": 1, "too_close_to_tell": 1}, "on_each_pair's_order": {"agree": 0, "disagree": 0, "too_close_to_tell": 1}}, "HSE06-D3(BJ) against r²SCAN+rVV10": {"on_each_member's_sign": {"agree": 2, "disagree": 0}, "on_each_pair's_order": {"agree": 0, "disagree": 0, "too_close_to_tell": 1}, "mean_difference": -0.135, "mean_absolute_difference_as_percent_of_the_mean_size": 9.7, "mean_absolute_difference_in_changes_between_members_as_percent_of_their_mean_size": null}, "rev-vdW-DF2 against r²SCAN+rVV10": {"on_each_member's_sign": {"agree": 2, "disagree": 0}, "on_each_pair's_order": {"agree": 0, "disagree": 0, "too_close_to_tell": 1}, "mean_difference": 0.17, "mean_absolute_difference_as_percent_of_the_mean_size": 12.3, "mean_absolute_difference_in_changes_between_members_as_percent_of_their_mean_size": null}, "RPBE against r²SCAN+rVV10": {"on_each_member's_sign": {"agree": 0, "disagree": 1, "too_close_to_tell": 1}, "on_each_pair's_order": {"agree": 0, "disagree": 0, "too_close_to_tell": 1}, "mean_difference": 1.42, "mean_absolute_difference_as_percent_of_the_mean_size": 102.5, "mean_absolute_difference_in_changes_between_members_as_percent_of_their_mean_size": null}}}, {"quantity": "the reaction energy, in eV", "methods_and_checks": ["Plane-wave PAW DFT on slabs in the DFT code, with no zero-point terms. A learned potential proposed the structures, r²SCAN+rVV10 converged them, and any other method is a single point on those. This sort of step missed our check against measurements. Against 4 measured apparent activation energies, of silanes with silica's OH and of water with Al–CH₃, with zero-point terms added, r²SCAN+rVV10 was off by 0.27 eV on average (31% of their mean size), and too low in 2. On the same structures the error was 0.26 eV (30%) in HSE06-D3(BJ), 0.28 eV (33%) in rev-vdW-DF2, 0.48 eV (56%) in RPBE. Of 5 differences over 0.3 eV between those cases, r²SCAN+rVV10 had the right sign in 3, and was off by 0.45 eV (55%) on average. One reference was measured in supercritical CO₂, and one is our slope through two measured rates. No barrier of a metal precursor, or on a nitride, was checked. As a rough test of energies, one molecule's ligand exchanges in r²SCAN+rVV10 released this share of a whole cycle's measured heat, which includes the film's condensation: 72% for Al₂O₃. RPBE has no dispersion term, so can put a state that dispersion binds, as it does a large adsorbed molecule, far too high. The methods' agreement is therefore also counted without it."], "members": [{"member": "C₅Me₅", "note": "Its own record lists a doubt. In RPBE another of its products lies lower.", "r²SCAN+rVV10": -1.36, "HSE06-D3(BJ)": -1.39, "rev-vdW-DF2": -1.12, "RPBE": -0.43, "ωB97M-V": -1.35}, {"member": "OMe", "note": "Its own record lists a doubt.", "r²SCAN+rVV10": -1.02, "HSE06-D3(BJ)": -1.2, "rev-vdW-DF2": -0.8, "RPBE": 0.35}], "agreement": {"margin": 0.03, "all methods but RPBE": {"on_each_member's_sign": {"agree": 2, "disagree": 0}, "on_each_pair's_order": {"agree": 1, "disagree": 0}}, "all methods": {"on_each_member's_sign": {"agree": 1, "disagree": 1}, "on_each_pair's_order": {"agree": 1, "disagree": 0}}, "HSE06-D3(BJ) against r²SCAN+rVV10": {"on_each_member's_sign": {"agree": 2, "disagree": 0}, "on_each_pair's_order": {"agree": 1, "disagree": 0}, "mean_difference": -0.105, "mean_absolute_difference_as_percent_of_the_mean_size": 8.8, "mean_absolute_difference_in_changes_between_members_as_percent_of_their_mean_size": 44.1}, "rev-vdW-DF2 against r²SCAN+rVV10": {"on_each_member's_sign": {"agree": 2, "disagree": 0}, "on_each_pair's_order": {"agree": 1, "disagree": 0}, "mean_difference": 0.23, "mean_absolute_difference_as_percent_of_the_mean_size": 19.3, "mean_absolute_difference_in_changes_between_members_as_percent_of_their_mean_size": 5.9}, "RPBE against r²SCAN+rVV10": {"on_each_member's_sign": {"agree": 1, "disagree": 1}, "on_each_pair's_order": {"agree": 1, "disagree": 0}, "mean_difference": 1.15, "mean_absolute_difference_as_percent_of_the_mean_size": 96.6, "mean_absolute_difference_in_changes_between_members_as_percent_of_their_mean_size": 129.4}}}]}